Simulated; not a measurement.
{"formula": "CsAuTe", "space_group": "Pmma", "property": "relaxed structure and formation energy", "method": {"name": "r²SCAN+rVV10", "program": "our DFT code", "known_error": "On compounds with a large volume per atom in our tests, it missed measured formation enthalpies by 0.06 eV per atom and volumes by 1.7% on average. Its competing phases and elements may have used one too. Put on one zero, their energies agreed within 0.13 meV per atom in nine of ten, but about one magnetic run in fifty ended in another state."}, "notes": ["A learned potential took the relaxation's first steps, and DFT finished it. No distortion of lower symmetry was looked for, except any that an order of spins or orbitals brings, so the crystal may be unstable against one.", "The values with spin–orbit coupling rest on a further run, with no atom moved. All the others leave it out. In our tests on six compounds, our DFT code and VASP differed by 0.01 eV per atom on average in the coupling's effect on the formation energy.", "The hull is built from a list of measured and predicted phases of these elements, in the same method. Most of those were relaxed by a learned potential and then loosely by DFT, which in a few left the potential's cell as it was.", "In our tests the cohesive energies of 22 transition metals missed by 0.4 eV per atom on average, and a compound carries its elements' errors in proportion.", "The formation energy is relative to bcc Cs, fcc Au and trigonal Te.", "The gap in r²SCAN+rVV10 is typically 20 to 30% too narrow, by our tests.", "With spin–orbit coupling a gap in r²SCAN+rVV10 is usually too narrow, so it needn't be nearer the real one than the gap without."], "caution": "Some of these results are doubtful; see the notes after them.", "structure": {"cell": {"a": 6.049, "b": 5.32, "c": 7.251}, "sites": [["Cs", "2e", 0.25, 0, 0.2883], ["Au", "2b", 0, 0.5, 0], ["Te", "2f", 0.25, 0.5, 0.7054]], "relaxed_in": "r²SCAN+rVV10", "before_relaxation": {"source": "a calculated one from the Materials Project", "space_group": "Pmma", "cell": {"a": 7.826, "b": 5.571, "c": 6.272}, "sites": [["Cs", "2e", 0.25, 0, 0.2623], ["Au", "2b", 0, 0.5, 0], ["Te", "2f", 0.25, 0.5, 0.7222]]}}, "values": {"formation_energy_eV_per_atom": -0.792, "energy_above_hull_meV_per_atom": 0, "cohesive_energy_eV_per_atom": 3.16, "band_gap_eV": 1.39, "gap_is_direct": true, "least_direct_gap_eV": 1.39, "density_g_per_cm3": 6.51, "volume_Å3_per_atom": 38.89, "magnetic_order": "none", "formation_energy_with_spin_orbit_eV_per_atom": -0.774, "band_gap_with_spin_orbit_eV": 1.26, "least_direct_gap_with_spin_orbit_eV": 1.26, "dimensions_of_bonding": 3, "is_polar": false, "nearest_neighbours_Å": {"Au–Te": 2.62, "Cs–Au": 3.71}, "neighbours": {"Cs": "4 Au at 3.71 Å, 6 Te at 4.03 Å and 2 Cs at 4.31 Å", "Au": "2 Te at 2.62 Å (180° apart), 2 Au at 3.02 Å and 4 Cs at 3.71 Å", "Te": "2 Au at 2.62 Å (71° apart) and 6 Cs at 4.03 Å"}, "lowest_mixture_of_other_formulas": [{"formula": "Cs2Te2", "space_group": "Pbam", "share_of_atoms": 0.667, "formation_energy_eV_per_atom": -1.103, "structure_is_from": "the Materials Project"}, {"formula": "Au", "share_of_atoms": 0.333}], "energy_above_that_mixture_meV_per_atom": -57}, "measured": ["Measured at an unlisted temperature: a = 6.211 Å, b = 5.327 Å and c = 7.172 Å (Bronger and Kathage, Journal of Alloys and Compounds, 1992; COD 1510107). The relaxed volume is 1.7% smaller. In the measured cell, the relaxed fractional coordinates put every atom within 0.03 Å of its measured place.", "Measured: volume 39.55 Å³/atom (diffraction)."], "notes_on_the_results": {"notes": ["The crystal's relaxation moved far from the starting structure.", "Learned potentials relaxed some other structures of this formula and put them higher, and DFT didn't calculate them, so one may still be lower. The nearest are in space groups Cmcm and P6_3/mmc, and are estimated to lie about 25 and 30 meV per atom higher.", "The relaxed crystal is itself among the listed phases, one from the Materials Project, and the Materials Project or the COD lists a sample in its space group.", "No moments survive from a start with parallel spins.", "The band gap is direct, at Γ."]}, "run_times": {"relaxation_and_ground_state": ["The learned potential PET-MAD, first guess at the structure, which DFT may not use (6 atoms): 14 s on 4 vCPUs (Intel Xeon).", "Our DFT code, r²SCAN+rVV10 single point, 2 runs (6 atoms, 36 k-points): 8 s and 12 s (spin-polarised) on 4 vCPUs (AMD EPYC).", "Our DFT code, r²SCAN+rVV10 relaxation, 2 runs (6 atoms): 12 s (48 k-points, 5 steps) and 15 s (36 k-points, 10 steps) on 4 vCPUs (AMD EPYC).", "Our DFT code, r²SCAN+rVV10 relaxation (6 atoms, 160 k-points, 6 steps): 12 s on 16 vCPUs (AMD EPYC).", "Our DFT code, r²SCAN+rVV10 single point with band energies, 2 runs (6 atoms, 48 k-points): 8 s (bands at 4 k-points) and 12 s (bands at 72 k-points) on 4 vCPUs (AMD EPYC).", "Our DFT code, r²SCAN+rVV10+SOC single point with band energies, 2 runs (6 atoms, 36 k-points): 8 s (with a search for the band edges over many further k-points) and 9 s (bands at 12 k-points) on 16 vCPUs (AMD EPYC).", "Together these used 13 vCPU-minutes."]}}